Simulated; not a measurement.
{"formula": "BaRuF6", "space_group": "R-3m", "property": "a calculation that gave no result", "of": {"calculation": "magnetocrystalline anisotropy", "settings": {"functional": "r2SCAN", "self-consistent": false}}, "method": {"name": "magnetocrystalline anisotropy, for the crystal as relaxed in r²SCAN", "program": "dft"}, "notes": ["The remaining notes are on the crystal's structure and ground state.", "r²SCAN can choose the wrong magnetic order, or give one to a crystal that really has none."], "caution": "The crystal's structure or ground state is in some doubt; see the notes after the results.", "structure": {"cell": {"a": 7.496, "c": 7.205}, "sites": [["Ba", "3a", 0, 0, 0], ["Ru", "3b", 0, 0, 0.5], ["F", "18h", 0.1183, 0.8817, 0.6607]], "relaxed_in": "r²SCAN", "starting_structure": "a calculated one, made by putting other elements into a structure from the Materials Project or the Crystallography Open Database and relaxing it with the learned potential PET-OMat"}, "ground_state": {"method": "r²SCAN", "program": "dft", "energy_above_hull_meV_per_atom": 0, "magnetic_order": "antiferromagnetic"}, "notes_on_the_results": {"notes": ["The anisotropy is not settled, since second variation couldn't be solved, and self-consistent runs alone aren't made for an order of so low a symmetry. The finest k-mesh has 60 points, with a smearing of 0.05 eV.", "The remaining notes are on the crystal's structure and ground state.", "In its magnetic order, a distortion strains the crystal by up to 1.6% and shifts atoms by up to 0.01 Å, which is averaged out in the structure that is given.", "Without a U, the gap in r²SCAN of a compound with moments on an open d shell can be several times too narrow.", "The ground state leaves out spin–orbit coupling, which is strong on Ru, and can change or remove the moments, and with them the order and any gap."]}, "run_times": {"this_calculation": ["r²SCAN single point with force-theorem magnetic anisotropy, stopped by an error (16 atoms, 60 k-points, spin-polarised): 26 s on 16 vCPUs (AMD EPYC).", "r²SCAN single point (16 atoms, 60 k-points, spin-polarised): 40 s on 4 vCPUs (AMD EPYC).", "pymatgen, Ewald sums of magnetic dipoles: 1 s on 4 vCPUs (Intel Xeon).", "Together these used 9.7 vCPU-minutes."]}}